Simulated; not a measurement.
{"formula": "LiUI6", "space_group": "P-31m", "property": "orbital make-up of the electronic states", "method": {"name": "r²SCAN+rVV10, with Löwdin's projections of the states", "program": "our DFT code", "known_error": "In our tests on 61 crystals, our DFT code and VASP agreed within 0.05 eV on a centre and 1 point on a share nine times in ten, but another choice of orbitals often changes a share by 10 to 60% of itself, and typically moves a centre by 0.1 eV, or by 0.3 for an early metal's d and 0.7 for a metal's p."}, "notes": ["Our DFT code projects the states on free atoms' orbitals, made orthogonal by Löwdin's method, and our own script averages over energy, so counts and shares are approximate.", "A shell's centre is the mean energy of the middle 80% of its filled states, over all its element's atoms, and its marks are the means around their 10% and 90% points. Its count includes its share of the bonds, so a formally empty shell has one too.", "Energies are from the valence-band top, and states are counted down to −12 eV, or −17 for U 6d and I 5p. A shell may have gaps between its marks, so its centre is a mean and needn't be a level. Weight in a distant band can pull a mark far out, and the centre too.", "In reality the 5f states of U are much changed by spin–orbit coupling and by correlation, which are left out, so their figures are only a rough guide.", "The shares of the highest filled and the lowest empty state are means over any states that are degenerate with them. Those within 0.3 eV can differ, since a flatter band nearby can outweigh that state.", "The rest of the states lies in shells that aren't named, such as most elements' outer s, or in no orbital, as between the atoms. Most metals' empty p shells aren't projected on, so their neighbours' counts and shares take in part of that weight.", "The d shell of U is wide enough to take in part of the neighbours' states, so its weight in the filled states can be too high.", "These states are calculated without spin–orbit coupling, which would split I 5p.", "The remaining notes are on the crystal's structure and ground state.", "A partly filled 5f shell has several states in r²SCAN, and a calculation can end in one that is up to 0.1 eV per atom above the lowest, with another gap and another ranking of the magnetic orders.", "The ground state's moments on uranium are the spins alone, without the orbital moments that spin–orbit coupling brings. The real moments on uranium, and their order, may be quite different, or they may vanish.", "r²SCAN puts the filled 5f levels of uranium too high and the empty ones too low, so the real gap may be much wider than r²SCAN's, as it was by 1.5 to 2 eV in our tests of three dioxides.", "r²SCAN+rVV10 can choose the wrong magnetic order, or give one to a crystal that really has none."], "values": {"filled_shells": {"U 6d": {"electrons_per_atom": 2.7, "centre_eV": null, "lower_mark_eV": null, "upper_mark_eV": -1.4}, "U 5f": {"electrons_per_atom": 2.9, "centre_eV": -0.82, "lower_mark_eV": -1.6, "upper_mark_eV": -0.3}, "I 5p": {"electrons_per_atom": 5.1, "centre_eV": -1.56, "lower_mark_eV": -2.8, "upper_mark_eV": -0.5}}, "shares_within_0.3_eV_of_the_valence_band_top_percent": {"I 5p": 97, "U 5f": 2}, "shares_within_0.3_eV_of_the_conduction_band_bottom_percent": {"U 5f": 68, "I 5p": 30, "the rest": 2}, "shares_of_the_highest_filled_state_percent": {"I 5p": 100}, "shares_of_the_lowest_empty_state_percent": {"U 5f": 74, "I 5p": 23, "U 6d": 1, "the rest": 2}}, "structure": {"cell": {"a": 7.243, "c": 7.032}, "sites": [["Li", "1a", 0, 0, 0], ["U", "1b", 0, 0, 0.5], ["I", "6k", 0.325, 0, 0.2532]], "relaxed_in": "r²SCAN+rVV10", "starting_structure": "a calculated one from the Alexandria database"}, "ground_state": {"method": "r²SCAN+rVV10", "program": "our DFT code", "energy_above_hull_meV_per_atom": 0, "magnetic_order": "antiferromagnetic"}, "notes_on_the_results": {"notes": ["Part of U 6d lies far down, among the s bands, which pull its lower mark down to −11.8 eV, and can pull its centre too, which comes out at −3.49 eV, so neither is given as a value.", "The remaining notes are on the crystal's structure and ground state.", "The crystal's relaxation began in space group C2/m with 8 atoms in the primitive cell, and ended within 0.03 Å of the higher symmetry of space group P-31m."]}, "run_times": {"this_property": ["Our DFT code, r²SCAN+rVV10 single point with density of states (16 atoms, 36 k-points, 324-point k-mesh for the density of states, spin-polarised): 2.1 min on 16 vCPUs (AMD EPYC)."]}}